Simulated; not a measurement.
{"formula": "HfPSe", "space_group": "Immm", "property": "band gap", "method": {"name": "HSE06, without phonons or spin–orbit coupling, but for the values that name the coupling", "program": "dft", "known_error": "In our tests HSE06 closed several narrow gaps, of up to 0.3 eV, and an optical one of 0.75 eV. A zero can also be false where the real crystal has a lower symmetry."}, "notes": ["The calculation keeps the crystal's symmetry, so it could miss a gap that needs orbitals or charges to order, or atoms to pair."], "structure": {"cell": {"a": 3.575, "b": 5.009, "c": 12.656}, "sites": [["Hf", "4i", 0, 0, 0.3738], ["P", "4g", 0, 0.2292, 0], ["Se", "4j", 0.5, 0, 0.2118]], "relaxed_in": "r²SCAN", "starting_structure": "a calculated one from the Alexandria database"}, "values": {"band_gap_eV": 0.0, "band_gap_with_spin_orbit_eV": 0.0}, "ground_state": {"method": "r²SCAN", "program": "dft", "energy_above_hull_meV_per_atom": 48, "band_gap_eV": 0.0, "band_gap_with_spin_orbit_eV": 0.0, "magnetic_order": "none"}, "notes_on_the_results": {"notes": ["The valence and conduction bands overlap, by at least 0.13 eV.", "When HSE06 is made self-consistent with spin–orbit coupling, any gap is still under 0.05 eV."]}, "run_times": {"this_property": ["HSE06 single point with band energies (6 atoms, 144 k-points, bands at 11 k-points): 28 s on 16 vCPUs (AMD EPYC).", "HSE06+SOC single point with band energies (6 atoms, 144 k-points, bands at 4 k-points): 3.3 min on 16 vCPUs (AMD EPYC).", "Together these used 60 vCPU-minutes."]}}